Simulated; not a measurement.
{"title": "an adsorbed RuO taking O from the terrace, and leaving as RuO₂, on Ru(0001) with 1 O on the cell's terrace", "sort": "a metal adatom's uptake of a ligand, and its desorption", "process": "chemical etching, by neutral molecules or atoms in a vacuum, with no ions, light or solvent", "equation": "*RuO + *O → RuO₂(g)", "notation": "A star marks an atom or group that is bound to the metal, and (g) one molecule in the gas. The adatom is written with every ligand that touches it, whether or not that also touches the terrace.", "surface": "Ru(0001), with one Ru adatom as *RuO, and 1 further O on the terrace in each cell (1.0 per nm²). A learned potential relaxed 240 arrangements, and DFT 3 of the lowest that have just those ligands on the adatom, a further O near it and a whole terrace. The lowest that kept those ligands and the terrace in DFT began the search for paths. But the energies count from a form that r²SCAN+rVV10 puts about 0.06 eV lower. It came from a later check, which compared the minima that DFT had already met with any new ones that a learned potential proposed and DFT relaxed, with the further O at any distance. Another may be lower still.", "series": [{"series": "A metal's adatom takes a ligand from the terrace and desorbs (the element that it takes: O; the atoms of that element that it already has: 1; its other ligands, which are O atoms: 0; the atoms of that element on the cell's terrace: 1)", "what_changes": "the metal and its face", "here": "Ru on Ru(0001)"}, {"series": "A metal's adatom takes a ligand from the terrace and desorbs (the metal and its face: Ru on Ru(0001); the atoms of that element that it already has: 1; its other ligands, which are O atoms: 0; the atoms of that element on the cell's terrace: 1)", "what_changes": "the element that it takes", "here": "O"}, {"series": "A metal's adatom takes a ligand from the terrace and desorbs (the metal and its face: Ru on Ru(0001); the element that it takes: O; its other ligands, which are O atoms: 0; the atoms of that element on the cell's terrace: 1)", "what_changes": "the atoms of that element that it already has", "here": 1}, {"series": "A metal's adatom takes a ligand from the terrace and desorbs (the metal and its face: Ru on Ru(0001); the element that it takes: O; the atoms of that element that it already has: 1; its other ligands, which are O atoms: 0)", "what_changes": "the atoms of that element on the cell's terrace", "here": 1}], "method": {"slab": "The slab was cut from the bulk crystal, with 4 atomic layers. The lowest 2 are held at the bulk's places. For this record DFT relaxed all but the 32 held atoms of the slab's 67 (Ru₆₅O₂), in a periodic cell of 10.79 by 10.79 Å at 120° (1.01 nm²) that is 20 Å high.", "dft": "Plane-wave PAW DFT, with a cutoff of 540 eV (around which the plane waves fade out), a 3×3 mesh of k-points shifted from Γ by 0.5 and 0.5 of a step, Gaussian smearing of 0.2 eV and a dipole correction. Each gas is one molecule in a box, at the same cutoff. Structures were converged on r²SCAN+rVV10's own forces, to 0.03 eV/Å unless a doubt says otherwise, by our optimiser, in which a learned potential only chooses the next point. Each energy is then a single point with a search for lower electronic states, magnetic ones included. The values in rev-vdW-DF2 and RPBE are such single points on r²SCAN+rVV10's structures, and not those methods' own minima or saddles. RPBE has no dispersion term, so can put a state that dispersion binds, as it does a large adsorbed molecule, far too high.", "search": "Paths were searched with the potential PET-MAD (PET-MAD-S 1.6, learned from r²SCAN without spin), with D3(BJ) added. From 2 choices of reacting atoms it relaxed 130 poses with the bonds half made, tried to climb from 20 of them to saddles, and drove the bonds from 10 other starts, and found 13 paths, repeats included. The choices were of these sorts: with O pulled along the terrace; with O pulled off the terrace. 5 of the lowest paths were then tried in DFT. Each saddle has a negative curvature in DFT, and was followed down on both sides. A lower path, or another reaction altogether, may exist. Beside those counts, a second search from 26 new starts, with another learned potential, offered DFT two further paths. A further search with the first potential set a terrace's O down all around the group, and pulled it in from 4 places where it came to rest. That gave no path, or none that looked clearly better, for DFT to follow. The path from those searches leaves out a move of over 1 Å on the terrace. So a learned potential tried 253 hops, turns and uptakes, in search of a whole route, with any minima that the terrace's symmetry or an exchange of like atoms relates taken as one. DFT sized 4 routes, by a few steps of relaxation at new minima, and across the proposed modes of new saddles. The record gives the best that DFT then followed, with each saddle converged and followed down on both sides, and from intermediate 6 on it's the earlier path. Not every saddle's vibrations were calculated, and at those without, only a few directions were tested for a second negative curvature.", "zero_point_terms": "They are harmonic, from the vibrations of 8 atoms at and around the reacting bonds, with all the others held.", "warnings": "The optimiser's points go through the program's interface for dynamics, which can warn of a trajectory's energy whenever the search jumps to an unrelated structure. A real change of electronic state at a given structure shows against its single point, and is then listed as a doubt."}, "known_errors": ["This sort of step hasn't been checked against measurements. In a related check of 14 measured bonds of H, O, Cl and I atoms to metals, r²SCAN+rVV10 overbound by a mean 12% (28% in the four with a halogen), where RPBE erred by 5%.", "In 25 such steps whose site and path were searched again, from other seeds and harder, the barrier moved by a mean 0.09 eV (16%). It fell by 0.1 to 0.2 eV in four, and rose by 0.1 to 0.5 eV in six. ", "Energies are electronic ones, extrapolated to no smearing, with no zero-point, thermal or entropy terms and no spin–orbit coupling. They hold for this slab and coverage, and the slab's size wasn't varied for this case.", "The adatom stands for one that a step edge, an ion or earlier etching has supplied, and the cost of making it isn't included. Real metals often etch through a thicker reacted layer, or as dimers and trimers, which weren't calculated."], "doubts": ["The leaving molecule has an open shell, for which semilocal DFT without spin–orbit coupling is less sure. That bears only on the energies to the gas.", "Some of these results are doubtful; see the notes after them."], "reacting_bonds": {"mechanism_searched": "The adatom binds one more O, which may also stay bound to the terrace. The path ends at the adsorbed RuO₂, if that has a minimum, and the desorption is then given only as an energy.", "bonds_to_form": ["Ru65–O67"], "bonds_free_to_break_or_stay": ["Ru51–O67", "Ru52–O67", "Ru63–O67"]}, "outcome": "7 saddles were found on the path. The step's largest rise is from the surface before the step to the products apart. The barrier's saddle is that of the approach across the terrace, with the new bond's atoms still 3.0 Å apart. The new bond forms over another saddle than the barrier's, which r²SCAN+rVV10 puts at +0.61 eV from the surface before the step. At the path's end the new ligand is on 2 terrace atoms.", "values": [{"quantity": "barrier", "definition": "The energy of saddle 6 less that of the surface before the step. It's the path's largest rise from a minimum to a later saddle.", "eV": {"r²SCAN+rVV10": 0.78, "rev-vdW-DF2": 0.79, "RPBE": 1.05}, "agreement": "The slab's 2 methods with dispersion span 0.01 eV, or 1% of r²SCAN+rVV10's value.", "zero_point_term_to_add_eV": {"r²SCAN+rVV10": -0.02}}, {"quantity": "reverse barrier", "definition": "The energy of saddle 7 less that of the path's end. It's the largest such rise on the way back from the path's end, from a minimum that has the new bond, and before any clearly lower one that lacks it.", "eV": {"r²SCAN+rVV10": 0.08, "rev-vdW-DF2": 0.1, "RPBE": 0.13}, "agreement": "The slab's 2 methods with dispersion span 0.02 eV.", "zero_point_term_to_add_eV": {"r²SCAN+rVV10": -0.02}}, {"quantity": "largest rise", "definition": "Each method's own largest rise from one state to a later one, between the reactants and the products, among the states that it calculated. In r²SCAN+rVV10 it's from the surface before the step to the products apart.", "eV": {"r²SCAN+rVV10": 5.79, "rev-vdW-DF2": 5.32, "RPBE": 4.13}, "agreement": "The slab's 2 methods with dispersion span 0.47 eV, or 8% of r²SCAN+rVV10's value."}, {"quantity": "reaction energy", "definition": "The energy of the products apart less that of the surface before the step. It's negative where the step releases energy. The surface after was relaxed from this path's end, and may not be in its lowest form.", "eV": {"r²SCAN+rVV10": 5.79, "rev-vdW-DF2": 5.32, "RPBE": 4.13}, "agreement": "The slab's 2 methods with dispersion agree on the sign, and span 0.47 eV, or 8% of r²SCAN+rVV10's value. RPBE, without dispersion, has the same sign as r²SCAN+rVV10."}, {"quantity": "reaction energy before anything leaves", "definition": "The energy of the path's end less that of the surface before the step. The path's end may not be the adsorbed product's lowest form.", "eV": {"r²SCAN+rVV10": 0.52, "rev-vdW-DF2": 0.54, "RPBE": 0.76}, "agreement": "The slab's 2 methods with dispersion agree on the sign, and span 0.02 eV, or 4% of r²SCAN+rVV10's value. RPBE, without dispersion, has the same sign as r²SCAN+rVV10.", "zero_point_term_to_add_eV": {"r²SCAN+rVV10": -0.02}}, {"quantity": "desorption energy of what leaves", "definition": "The energy of the products apart less that of the path's end. It includes the surface's relaxation afterwards, and no barrier to it was searched for. The path's end may not be the adsorbed product's lowest form.", "eV": {"r²SCAN+rVV10": 5.27, "rev-vdW-DF2": 4.78, "RPBE": 3.36}, "agreement": "The slab's 2 methods with dispersion agree on the sign, and span 0.49 eV, or 9% of r²SCAN+rVV10's value. RPBE, without dispersion, has the same sign as r²SCAN+rVV10."}, {"quantity": "reaction energy to the lowest adsorbed product found", "definition": "The energy of the lowest adsorbed product of a separate search, to which no path was calculated, less that of the surface before the step. In it the adatom is on 3 terrace atoms, and has O at 2.01 Å (on 2 terrace atoms) and O at 2.01 Å (on 2 terrace atoms).", "eV": {"r²SCAN+rVV10": 0.34, "rev-vdW-DF2": 0.35, "RPBE": 0.67}, "agreement": "The slab's 2 methods with dispersion agree on the sign, and span 0.01 eV, or 3% of r²SCAN+rVV10's value. RPBE, without dispersion, has the same sign as r²SCAN+rVV10."}, {"quantity": "desorption energy from the lowest adsorbed product found", "definition": "The energy of the products apart less that of this adsorbed product. No barrier to it was searched for.", "eV": {"r²SCAN+rVV10": 5.45, "rev-vdW-DF2": 4.97, "RPBE": 3.46}, "agreement": "The slab's 2 methods with dispersion agree on the sign, and span 0.48 eV, or 9% of r²SCAN+rVV10's value. RPBE, without dispersion, has the same sign as r²SCAN+rVV10."}], "rate_constants": {"about": "log₁₀ of rates in s⁻¹ over one saddle at one site, by harmonic transition-state theory. Each takes its method's energies, and r²SCAN+rVV10's quantum vibrations of the atoms that the zero-point terms cover, with those under 50 cm⁻¹ raised to that. The spread is that of the methods with dispersion. It isn't the whole error, since tunnelling, other paths, anharmonic motion and the other atoms' entropy are left out. None is given where a barrier is too low for the theory, or from a molecule that the method binds by under 3kT. They haven't been checked against measurements, and aren't rates of growth or etching.", "tables": [{"of": "From the surface before the step over saddle 6. The products lie above this saddle, so the whole step can be far slower.", "rates": [{"celsius": 25, "log10_per_second": {"r²SCAN+rVV10": -0.6, "rev-vdW-DF2": -0.7, "RPBE": -5.2}, "spread_in_decades": 0.1}, {"celsius": 250, "log10_per_second": {"r²SCAN+rVV10": 5.0, "rev-vdW-DF2": 4.9, "RPBE": 2.3}, "spread_in_decades": 0.1}, {"celsius": 600, "log10_per_second": {"r²SCAN+rVV10": 7.9, "rev-vdW-DF2": 7.9, "RPBE": 6.4}, "spread_in_decades": 0.0}]}, {"of": "Backwards from the path's end over saddle 7.", "rates": [{"celsius": 25, "log10_per_second": {"r²SCAN+rVV10": 11.6, "rev-vdW-DF2": 11.3, "RPBE": 10.8}, "spread_in_decades": 0.3}, {"celsius": 250, "log10_per_second": {"r²SCAN+rVV10": null, "rev-vdW-DF2": 12.1, "RPBE": 11.8}}]}]}, "notes": ["rev-vdW-DF2's values are less sure, since the program warned of the surface before the step and saddle 1 (density in vacuum).", "In rev-vdW-DF2 the atoms' moments differ much from r²SCAN+rVV10's in saddle 3, saddle 4, saddle 6 and saddle 7.", "RPBE's values are less sure, since the program warned of the surface before the step and saddle 1 (density in vacuum).", "In RPBE the atoms' moments differ much from r²SCAN+rVV10's in saddle 3, saddle 4, saddle 6 and saddle 7."], "states": {"about": "All of these are r²SCAN+rVV10's, unless a key names another method. An atom's number is its place in the cell, and a bonded neighbour is any atom within about 1.3 times the sum of the covalent radii, which at a saddle can be a mere contact. Energies count from the surface before the step, with any arriving gas far away. An imaginary wavenumber is from DFT's curvature along a direction that the optimiser's model gave, so its size is a lower limit. Atoms' moments are Hirshfeld's. Where a molecule has no bound empty level, its LUMO is a state of its box. A d band's centre is taken from 10 eV below the Fermi level to 5 eV above. The dipole is the whole cell's, and is positive where its positive end is on top.", "in_order": [{"state": "the surface before the step", "is": "a minimum", "energy_eV": 0.0, "lengths_Å": {"Ru65–O67": 5.43, "Ru51–O67": 1.98, "Ru52–O67": 1.98, "Ru63–O67": 1.98}, "bonded_neighbours_Å": {"Ru51": "O67 1.98, 9 Ru at 2.55 to 2.86", "Ru52": "O67 1.98, 9 Ru at 2.57 to 2.86", "Ru63": "O67 1.98, 9 Ru at 2.55 to 2.86", "Ru65": "O66 1.68, Ru60 2.42, Ru59 2.44, Ru55 2.44", "O67": "Ru63 1.98, Ru51 1.98, Ru52 1.98"}, "bader_charges_e": {"Ru51": 0.24, "Ru52": 0.24, "Ru63": 0.24, "Ru65": 0.59, "O67": -0.91}, "work_function_eV": 5.82, "d_band_centres_from_the_fermi_level_eV": {"Ru51": -1.79, "Ru52": -1.78, "Ru63": -1.79, "Ru65": -1.7}, "dipole_e_Å": -0.37}, {"state": "the path's start", "is": "a minimum", "energy_eV": 0.0, "lengths_Å": {"Ru65–O67": 5.43, "Ru51–O67": 1.98, "Ru52–O67": 1.98, "Ru63–O67": 1.98}}, {"state": "saddle 1", "is": "a saddle", "energy_eV": 0.59, "lengths_Å": {"Ru65–O67": 5.26, "Ru51–O67": 1.98, "Ru52–O67": 1.99, "Ru63–O67": 1.99}, "angles_deg": {"Ru51–O67–Ru65": 141, "Ru52–O67–Ru65": 92, "Ru63–O67–Ru65": 51}, "imaginary_wavenumber_per_cm": 208, "bonded_neighbours_Å": {"Ru51": "O67 1.98, 9 Ru at 2.51 to 2.87", "Ru52": "O67 1.99, 9 Ru at 2.57 to 2.87", "Ru63": "O67 1.99, 9 Ru at 2.52 to 2.86", "Ru65": "O66 1.72, Ru60 2.35, Ru59 2.36, Ru55 2.55", "O67": "Ru51 1.98, Ru63 1.99, Ru52 1.99"}, "bader_charges_e": {"Ru51": 0.25, "Ru52": 0.24, "Ru63": 0.24, "Ru65": 0.52, "O67": -0.91}, "work_function_eV": 5.46, "dipole_e_Å": -0.16}, {"state": "intermediate 1", "is": "a minimum", "energy_eV": 0.11, "lengths_Å": {"Ru65–O67": 5.24, "Ru51–O67": 1.98, "Ru52–O67": 1.99, "Ru63–O67": 1.99}, "other_bonds_since_the_reactants": "Ru55–O66 formed"}, {"state": "saddle 2", "is": "a saddle", "energy_eV": 0.24, "lengths_Å": {"Ru65–O67": 5.32, "Ru51–O67": 1.98, "Ru52–O67": 1.99, "Ru63–O67": 1.98}, "angles_deg": {"Ru51–O67–Ru65": 141, "Ru52–O67–Ru65": 92, "Ru63–O67–Ru65": 51}, "imaginary_wavenumber_per_cm": 133, "bonded_neighbours_Å": {"Ru51": "O67 1.98, 9 Ru at 2.57 to 2.85", "Ru52": "O67 1.99, 9 Ru at 2.57 to 2.88", "Ru63": "O67 1.98, 9 Ru at 2.52 to 2.88", "Ru65": "O66 1.89, Ru60 2.28, Ru59 2.43, Ru55 2.53", "O67": "Ru63 1.98, Ru51 1.98, Ru52 1.99"}, "bader_charges_e": {"Ru51": 0.28, "Ru52": 0.23, "Ru63": 0.24, "Ru65": 0.35, "O67": -0.91}, "moments_muB": {"cell": 0.54, "Ru51": -0.01, "Ru52": 0.0, "Ru63": 0.0, "Ru65": 0.48, "O67": 0.0}, "work_function_eV": 4.96, "dipole_e_Å": 0.12, "other_bonds_since_the_reactants": "Ru55–O66 formed"}, {"state": "intermediate 2", "is": "a minimum", "energy_eV": 0.15, "lengths_Å": {"Ru65–O67": 5.37, "Ru51–O67": 1.99, "Ru52–O67": 1.99, "Ru63–O67": 1.98}, "other_bonds_since_the_reactants": "Ru55–O66 and Ru56–O66 formed"}, {"state": "saddle 3", "is": "a saddle", "energy_eV": 0.5, "lengths_Å": {"Ru65–O67": 5.29, "Ru51–O67": 1.99, "Ru52–O67": 1.99, "Ru63–O67": 1.98}, "angles_deg": {"Ru51–O67–Ru65": 51, "Ru52–O67–Ru65": 91, "Ru63–O67–Ru65": 143}, "imaginary_wavenumber_per_cm": 44, "bonded_neighbours_Å": {"Ru51": "O67 1.99, 9 Ru at 2.54 to 2.86", "Ru52": "O67 1.99, 9 Ru at 2.58 to 2.88", "Ru63": "O67 1.98, 9 Ru at 2.56 to 2.88", "Ru65": "O66 1.91, Ru60 2.36, Ru55 2.46, Ru59 2.51", "O67": "Ru63 1.98, Ru52 1.99, Ru51 1.99"}, "bader_charges_e": {"Ru51": 0.25, "Ru52": 0.24, "Ru63": 0.24, "Ru65": 0.35, "O67": -0.92}, "moments_muB": {"cell": 0.75, "Ru51": -0.07, "Ru52": -0.01, "Ru63": -0.01, "Ru65": 1.21, "O67": 0.0}, "work_function_eV": 4.97, "dipole_e_Å": 0.11, "other_bonds_since_the_reactants": "Ru56–O66 formed"}, {"state": "intermediate 3", "is": "a minimum", "energy_eV": 0.08, "lengths_Å": {"Ru65–O67": 5.2, "Ru51–O67": 1.99, "Ru52–O67": 1.99, "Ru63–O67": 1.98}, "bonded_neighbours_Å": {"Ru51": "O67 1.99, 9 Ru at 2.52 to 2.84", "Ru52": "O67 1.99, 9 Ru at 2.57 to 2.87", "Ru63": "O67 1.98, 9 Ru at 2.53 to 2.87", "Ru65": "O66 1.97, Ru55 2.27, Ru59 2.47, Ru60 2.51", "O67": "Ru63 1.98, Ru52 1.99, Ru51 1.99"}, "bader_charges_e": {"Ru51": 0.23, "Ru52": 0.23, "Ru63": 0.24, "Ru65": 0.29, "O67": -0.92}, "work_function_eV": 4.88, "dipole_e_Å": 0.16, "other_bonds_since_the_reactants": "Ru56–O66 and Ru60–O66 formed"}, {"state": "saddle 4", "is": "a saddle", "energy_eV": 0.58, "lengths_Å": {"Ru65–O67": 4.87, "Ru51–O67": 1.97, "Ru52–O67": 1.99, "Ru63–O67": 1.99}, "angles_deg": {"Ru51–O67–Ru65": 142, "Ru52–O67–Ru65": 93, "Ru63–O67–Ru65": 51}, "imaginary_wavenumber_per_cm": 57, "bonded_neighbours_Å": {"Ru51": "O67 1.97, 9 Ru at 2.57 to 2.87", "Ru52": "O67 1.99, 9 Ru at 2.57 to 2.87", "Ru63": "O67 1.99, 9 Ru at 2.51 to 2.85", "Ru65": "O66 1.97, Ru59 2.28, Ru60 2.49, Ru55 2.80, Ru64 3.13", "O67": "Ru51 1.97, Ru63 1.99, Ru52 1.99"}, "bader_charges_e": {"Ru51": 0.26, "Ru52": 0.23, "Ru63": 0.24, "Ru65": 0.31, "O67": -0.92}, "moments_muB": {"cell": 1.94, "Ru51": -0.04, "Ru52": 0.01, "Ru63": -0.08, "Ru65": 1.41, "O67": 0.0}, "work_function_eV": 4.76, "dipole_e_Å": 0.23, "other_bonds_since_the_reactants": "Ru55–O66, Ru56–O66 and Ru60–O66 formed"}, {"state": "intermediate 4", "is": "a minimum", "energy_eV": 0.48, "lengths_Å": {"Ru65–O67": 4.26, "Ru51–O67": 1.96, "Ru52–O67": 2.0, "Ru63–O67": 1.98}, "other_bonds_since_the_reactants": "Ru55–O66, Ru60–O66 and Ru64–Ru65 formed, and Ru55–Ru65 parted"}, {"state": "saddle 5", "is": "a saddle", "energy_eV": 0.63, "lengths_Å": {"Ru65–O67": 4.09, "Ru51–O67": 1.97, "Ru52–O67": 2.0, "Ru63–O67": 1.98}, "angles_deg": {"Ru51–O67–Ru65": 146, "Ru52–O67–Ru65": 88, "Ru63–O67–Ru65": 55}, "imaginary_wavenumber_per_cm": 119, "bonded_neighbours_Å": {"Ru51": "O67 1.97, 9 Ru at 2.59 to 2.87", "Ru52": "O67 2.00, 9 Ru at 2.57 to 2.87", "Ru63": "O67 1.98, 9 Ru at 2.61 to 2.84", "Ru65": "O66 1.89, Ru59 2.27, Ru64 2.46, Ru60 2.53", "O67": "Ru51 1.97, Ru63 1.98, Ru52 2.00"}, "bader_charges_e": {"Ru51": 0.24, "Ru52": 0.23, "Ru63": 0.22, "Ru65": 0.35, "O67": -0.91}, "work_function_eV": 4.95, "dipole_e_Å": 0.13, "other_bonds_since_the_reactants": "Ru60–O66 and Ru64–Ru65 formed, and Ru55–Ru65 parted"}, {"state": "intermediate 5", "is": "a minimum", "energy_eV": 0.49, "lengths_Å": {"Ru65–O67": 3.87, "Ru51–O67": 1.97, "Ru52–O67": 2.0, "Ru63–O67": 1.98}, "other_bonds_since_the_reactants": "Ru60–O66 and Ru64–Ru65 formed, and Ru55–Ru65 parted"}, {"state": "saddle 6", "is": "a saddle", "energy_eV": 0.78, "lengths_Å": {"Ru65–O67": 3.02, "Ru51–O67": 2.0, "Ru52–O67": 2.0, "Ru63–O67": 2.0}, "angles_deg": {"Ru51–O67–Ru65": 149, "Ru52–O67–Ru65": 92, "Ru63–O67–Ru65": 60}, "imaginary_wavenumber_per_cm": 130, "bonded_neighbours_Å": {"Ru51": "O67 2.00, 9 Ru at 2.58 to 2.82", "Ru52": "O67 2.00, 9 Ru at 2.58 to 2.87", "Ru63": "O67 2.00, 10 Ru at 2.61 to 2.87", "Ru65": "O66 1.86, Ru64 2.30, Ru59 2.56, Ru63 2.66", "O67": "Ru63 2.00, Ru51 2.00, Ru52 2.00"}, "bader_charges_e": {"Ru51": 0.22, "Ru52": 0.22, "Ru63": 0.2, "Ru65": 0.46, "O67": -0.93}, "moments_muB": {"cell": 1.41, "Ru51": 0.03, "Ru52": 0.01, "Ru63": 0.06, "Ru65": 1.29, "O67": 0.0}, "work_function_eV": 4.84, "dipole_e_Å": 0.18, "other_bonds_since_the_reactants": "Ru60–O66 and Ru64–Ru65 formed, and Ru55–Ru65 and Ru60–Ru65 parted"}, {"state": "intermediate 6", "is": "a minimum", "energy_eV": 0.45, "lengths_Å": {"Ru65–O67": 2.89, "Ru51–O67": 2.0, "Ru52–O67": 2.01, "Ru63–O67": 2.01}, "other_bonds_since_the_reactants": "Ru59–O66, Ru60–O66, Ru63–Ru65 and Ru64–Ru65 formed, and Ru55–Ru65 and Ru60–Ru65 parted"}, {"state": "saddle 7", "is": "a saddle", "energy_eV": 0.61, "lengths_Å": {"Ru65–O67": 2.42, "Ru51–O67": 2.16, "Ru52–O67": 2.02, "Ru63–O67": 2.01}, "angles_deg": {"Ru51–O67–Ru65": 144, "Ru52–O67–Ru65": 99, "Ru63–O67–Ru65": 66}, "imaginary_wavenumber_per_cm": 100, "bonded_neighbours_Å": {"Ru51": "O67 2.16, 9 Ru at 2.61 to 2.77", "Ru52": "O67 2.02, 9 Ru at 2.60 to 2.83", "Ru63": "O67 2.01, 10 Ru at 2.43 to 2.95", "Ru65": "O66 1.87, Ru64 2.34, Ru63 2.43, Ru59 2.54", "O67": "Ru63 2.01, Ru52 2.02, Ru51 2.16"}, "bader_charges_e": {"Ru51": 0.14, "Ru52": 0.21, "Ru63": 0.24, "Ru65": 0.54, "O67": -0.96}, "moments_muB": {"cell": 0.97, "Ru51": 0.01, "Ru52": 0.03, "Ru63": 0.05, "Ru65": 0.74, "O67": 0.01}, "work_function_eV": 4.89, "dipole_e_Å": 0.16, "other_bonds_since_the_reactants": "Ru59–O66 and Ru64–Ru65 formed, and Ru55–Ru65 and Ru60–Ru65 parted"}, {"state": "the path's end", "is": "a minimum", "energy_eV": 0.52, "lengths_Å": {"Ru65–O67": 2.01, "Ru51–O67": 2.74, "Ru52–O67": 2.08, "Ru63–O67": 2.04}, "bonded_neighbours_Å": {"Ru51": "9 Ru at 2.55 to 2.72", "Ru52": "O67 2.08, 9 Ru at 2.64 to 2.74", "Ru63": "O67 2.04, 10 Ru at 2.44 to 3.03", "Ru65": "O66 1.84, O67 2.01, Ru64 2.30, Ru63 2.44, Ru59 2.53", "O67": "Ru65 2.01, Ru63 2.04, Ru52 2.08"}, "bader_charges_e": {"Ru51": 0.03, "Ru52": 0.19, "Ru63": 0.22, "Ru65": 0.7, "O67": -0.95}, "moments_muB": {"cell": 0.34, "Ru51": -0.01, "Ru52": -0.01, "Ru63": 0.0, "Ru65": 0.4, "O67": 0.02}, "work_function_eV": 5.07, "dipole_e_Å": 0.06, "other_bonds_since_the_reactants": "Ru59–O66, Ru63–Ru65 and Ru64–Ru65 formed, and Ru55–Ru65 and Ru60–Ru65 parted"}, {"state": "the surface after the step", "is": "a minimum", "bonded_neighbours_Å": {"Ru51": "9 Ru at 2.57 to 2.70", "Ru52": "9 Ru at 2.57 to 2.70", "Ru63": "9 Ru at 2.57 to 2.70"}, "bader_charges_e": {"Ru51": -0.06, "Ru52": -0.06, "Ru63": -0.06}, "work_function_eV": 5.15, "dipole_e_Å": 0.02}, {"state": "the leaving gas", "is": "a molecule of RuO₂", "lengths_Å": {"Ru65–O67": 1.67}, "bonded_neighbours_Å": {"Ru65": "O67 1.67, O66 1.67", "O67": "Ru65 1.67"}, "bader_charges_e": {"Ru65": 1.47, "O67": -0.74}, "homo_lumo_gap_eV": {"r²SCAN+rVV10": 1.7}}]}, "structures": {"about": "Positions in Å of the reacting groups and the atoms that hold them, with the vacuum along +z. The minima and saddles are r²SCAN+rVV10's. The slab is periodic in its plane, so two bonded atoms may be printed a cell apart.", "the path's start": "Ru51 9.50 5.41 12.37; Ru52 8.09 7.90 12.38; Ru55 1.26 5.40 12.35; Ru56 10.83 7.82 12.30; Ru59 4.12 5.39 12.35; Ru60 2.69 7.91 12.35; Ru63 6.67 5.41 12.37; Ru64 5.35 7.82 12.30; Ru65 2.70 6.27 14.12; O66 2.69 6.22 15.80; O67 8.09 6.24 13.47", "saddle 1": "Ru51 9.50 5.40 12.37; Ru52 8.08 7.89 12.37; Ru55 1.23 5.38 12.38; Ru56 10.81 7.83 12.30; Ru59 4.16 5.39 12.37; Ru60 2.70 7.94 12.36; Ru63 6.68 5.41 12.36; Ru64 5.34 7.82 12.32; Ru65 2.86 6.35 14.08; O66 1.62 5.62 15.01; O67 8.09 6.24 13.48", "saddle 2": "Ru51 9.45 5.40 12.35; Ru52 8.08 7.90 12.38; Ru55 1.23 5.39 12.41; Ru56 10.82 7.79 12.33; Ru59 4.13 5.39 12.39; Ru60 2.73 8.00 12.33; Ru63 6.65 5.41 12.37; Ru64 5.36 7.82 12.31; Ru65 2.77 6.51 14.06; O66 0.91 6.19 14.17; O67 8.06 6.25 13.48", "saddle 3": "Ru51 9.48 5.39 12.36; Ru52 8.10 7.89 12.37; Ru55 1.23 5.33 12.32; Ru56 10.88 7.78 12.48; Ru59 4.08 5.42 12.39; Ru60 2.74 7.97 12.31; Ru63 6.64 5.40 12.38; Ru64 5.37 7.81 12.30; Ru65 2.53 6.43 14.09; O66 0.80 7.24 14.16; O67 8.07 6.23 13.47", "saddle 4": "Ru51 9.50 5.40 12.37; Ru52 8.09 7.90 12.37; Ru55 1.28 5.44 12.44; Ru56 10.80 7.83 12.30; Ru59 4.18 5.36 12.31; Ru60 2.69 7.95 12.43; Ru63 6.68 5.41 12.38; Ru64 5.30 7.80 12.32; Ru65 3.30 6.30 14.19; O66 1.49 6.96 13.82; O67 8.11 6.24 13.48", "saddle 5": "Ru51 9.51 5.40 12.37; Ru52 8.07 7.89 12.36; Ru55 1.32 5.46 12.34; Ru56 10.78 7.82 12.28; Ru59 4.08 5.28 12.36; Ru60 2.58 7.91 12.46; Ru63 6.69 5.41 12.39; Ru64 5.38 7.90 12.36; Ru65 4.11 6.73 14.11; O66 2.26 7.12 14.21; O67 8.12 6.24 13.48", "saddle 6": "Ru51 9.49 5.40 12.39; Ru52 8.12 7.87 12.37; Ru55 1.28 5.42 12.31; Ru56 10.84 7.81 12.30; Ru59 3.99 5.36 12.32; Ru60 2.72 7.73 12.45; Ru63 6.67 5.40 12.40; Ru64 5.42 7.95 12.33; Ru65 5.16 6.64 14.20; O66 3.36 7.09 14.17; O67 8.09 6.24 13.54", "saddle 7": "Ru51 9.43 5.45 12.38; Ru52 8.10 7.87 12.39; Ru55 1.31 5.44 12.30; Ru56 10.82 7.81 12.30; Ru59 3.95 5.41 12.45; Ru60 2.68 7.79 12.33; Ru63 6.79 5.36 12.32; Ru64 5.40 7.97 12.33; Ru65 5.56 6.46 14.11; O66 3.72 6.17 14.24; O67 7.93 6.32 13.67", "the path's end": "Ru51 9.47 5.44 12.30; Ru52 8.06 7.77 12.40; Ru55 1.34 5.45 12.30; Ru56 10.80 7.79 12.30; Ru59 3.93 5.39 12.44; Ru60 2.65 7.81 12.30; Ru63 6.88 5.37 12.37; Ru64 5.35 7.99 12.34; Ru65 5.53 6.48 14.07; O66 3.86 5.77 14.39; O67 7.54 6.49 13.95"}, "notes_on_the_results": {"doubts": ["The single point of the lowest adsorbed product has a force of 0.17 eV/Å, where the run that made its structure had 0.03. That run had no spin, and the single point has moments.", "At saddle 6 none of the step's own bonds is clearly forming or breaking: each is either well beyond a bond's length or little changed by the unstable mode, in which O66 moves most. So it's either a very loose saddle or that of another motion on the way, such as a group's turning. Values that rest on it are this path's, and a better path may lie lower.", "The program warned of the electronic state or energy of the surface before the step (density in vacuum).", "The single point of the leaving gas, whose energy is the one used, lies 0.12 eV below the run that made its structure, so the two are probably in different electronic states.", "The relaxation of the leaving gas ran out of steps, with a largest force of 0.18 eV/Å.", "The program warned of the electronic state or energy of the path's start (density in vacuum).", "The single point of saddle 2 has a force of 0.14 eV/Å, where the run that made its structure had 0.03. That run had no spin, and the single point has moments.", "The single point of saddle 3 has a force of 0.46 eV/Å, where the run that made its structure had 0.01. That run had no spin, and the single point has moments.", "The single point of saddle 4, whose energy is the one used, lies 0.09 eV below the run that made its structure, so the two are probably in different electronic states.", "The single point of intermediate 4 has a force of 0.28 eV/Å, where the run that made its structure had 0.03. That run had no spin, and the single point has moments.", "The single point of saddle 6 has a force of 0.44 eV/Å, where the run that made its structure had 0.01. That run had no spin, and the single point has moments.", "The single point of intermediate 6 has a force of 0.18 eV/Å, where the run that made its structure had 0.01. That run had no spin, and the single point has moments.", "The single point of saddle 7 has a force of 0.28 eV/Å, where the run that made its structure had 0.01. That run had no spin, and the single point has moments.", "The single point of the path's end has a force of 0.15 eV/Å, where the run that made its structure had 0.01. That run had no spin, and the single point has moments."]}, "run_times": ["search for an adatom's site with the learned potential PET-MAD and D3(BJ), 2 runs (67 atoms): 366 to 455 s each on 16 vCPUs (AMD EPYC).", "r²SCAN+rVV10 relaxation, with the learned potential PET-MAD choosing the steps, 11 runs (64 to 67 atoms): 103 to 269 s each on 16 vCPUs (AMD EPYC, AMD EPYC 9755, Intel Xeon, Intel Xeon 6975P-C).", "r²SCAN+rVV10 single point, with a search for lower electronic states, 24 runs (64 to 67 atoms): 558 to 1,945 s each on 16 vCPUs (AMD EPYC, AMD EPYC 9755, Intel Xeon 6975P-C).", "r²SCAN+rVV10 relaxations of a molecule in the DFT code, from several shapes and spins (3 atoms): 1,107 s on 8 vCPUs (AMD EPYC).", "search for the step's paths with the learned potential PET-MAD and D3(BJ) (67 atoms): 2,878 s on 16 vCPUs (AMD EPYC).", "starts for a second search with the learned potential PET-MAD and D3(BJ) (67 atoms): 336 s on 8 vCPUs (AMD EPYC).", "searches for saddles and their ends with a learned potential, and not DFT, 6 runs (67 atoms): 78 to 145 s each on one shared H100.", "single points on a second search's paths with the learned potential PET-MAD and D3(BJ) (67 atoms): 37 s on 4 vCPUs (AMD EPYC).", "r²SCAN+rVV10 search for saddles and their ends in the DFT code, with the learned potential PET-MAD choosing the steps, 2 runs (67 atoms): 2,711 to 9,022 s each on 16 vCPUs (AMD EPYC, AMD EPYC 9755).", "r²SCAN+rVV10 relaxation of a molecule in the DFT code, with the learned potential PET-MAD choosing the steps, 4 runs (3 atoms): 172 to 305 s each on 8 vCPUs (AMD EPYC).", "r²SCAN+rVV10 single point of a molecule in the DFT code, with a search for lower electronic states, 2 runs (3 atoms): 217 to 373 s each on 8 vCPUs (AMD EPYC).", "rev-vdW-DF2 single point of a molecule in the DFT code, with a search for lower electronic states (3 atoms): 134 s on 8 vCPUs (AMD EPYC).", "RPBE single point of a molecule in the DFT code, with a search for lower electronic states (3 atoms): 64 s on 8 vCPUs (AMD EPYC).", "rev-vdW-DF2 single point, with a search for lower electronic states, 3 runs (67 atoms): 283 to 533 s each on 16 vCPUs (AMD EPYC 9755, Intel Xeon).", "RPBE single point, with a search for lower electronic states, 3 runs (67 atoms): 244 to 431 s each on 16 vCPUs (AMD EPYC 9755, Intel Xeon).", "rev-vdW-DF2 single points on 3 structures in the DFT code, with a search for lower electronic states (67 atoms): 938 s on 16 vCPUs (AMD EPYC).", "RPBE single points on 3 structures in the DFT code, with a search for lower electronic states (67 atoms): 812 s on 16 vCPUs (AMD EPYC).", "r²SCAN+rVV10 force constants by finite differences in the DFT code, 8 runs (64 to 67 atoms): 849 to 3,013 s each on 16 vCPUs (AMD EPYC, AMD EPYC 9755, Intel Xeon).", "search for paths from an adatom's other sides with the learned potential PET-MAD and D3(BJ) (67 atoms): 944 s on 16 vCPUs (AMD EPYC).", "relaxations with a learned potential, and not DFT (67 atoms): 1 s on one shared H100.", "r²SCAN+rVV10 rough relaxation of a proposed saddle across its mode in the DFT code, with the learned potential PET-MAD choosing the steps, 10 runs (67 atoms): 119 to 489 s each on 16 vCPUs (AMD EPYC 9755, Intel Xeon 6975P-C).", "r²SCAN+rVV10 rough relaxation of a proposed minimum in the DFT code, with the learned potential PET-MAD choosing the steps, 7 runs (67 atoms): 170 to 301 s each on 16 vCPUs (AMD EPYC 9755).", "rev-vdW-DF2 single points on 7 structures in the DFT code, with a search for lower electronic states (67 atoms): 3,592 s on 16 vCPUs (AMD EPYC 9755).", "RPBE single points on 7 structures in the DFT code, with a search for lower electronic states (67 atoms): 3,024 s on 16 vCPUs (AMD EPYC 9755)."]}